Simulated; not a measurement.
{"conductor": "CuAl2 (θ phase)", "boundary": "(112)[1-10] symmetric tilt boundary", "disorientation_deg": 59, "guest": "O as an interstitial", "series": ["The resistance that guests add to the (112)[1-10] symmetric tilt boundary of CuAl2 (θ phase)", "The resistance that O adds to conductors' grain boundaries"], "method": "Landauer transmission at zero bias between two semi-infinite perfect crystals, from plane-wave PAW DFT in our DFT code, in r²SCAN, PBEsol and LAK (the meta-GGA of Lebeda, Aschebrock and Kümmel), all on one structure. The junction's potential comes from a slab of 276 atoms, with about 15 Å or more of each crystal, k-points that span 38 Å or more, a Gaussian smearing of 0.1 eV and no search for lower electronic states. Each crystal's potential comes from a bulk run of its own. The plane waves fade out smoothly around 540 eV in r²SCAN, 510 eV in PBEsol and 570 eV in LAK. The conductance per area, G, is averaged over the electrons' energies at 300 K, with the atoms at rest, and is summed over 445 inequivalent k-points in r²SCAN, which the program refined. With G₁ and G₂ the perfect crystals' ballistic conductances, the specific resistance is 1/G − (1/G₁ + 1/G₂)/2, a formula that takes the arriving electrons' directions to be randomised. 1 fΩ m² is 10⁻¹⁵ Ω m². Those sizes and methods are of the cell with 1.21 guests per nm². The clean boundary has the same cutoffs, in its own repeat.", "structure_found_by": "The clean boundary is flat, ordered and at 0 K. 14,672 trials on interatomic potentials, ranked by the learned potential PET-MAD, proposed its forms, at the crystal's own composition. r²SCAN relaxed the best in a periodic bicrystal, whose boundaries are about 12 Å apart, and this is the lowest that ended soundly, or the simplest that ties with it. It was then set between two perfect crystals at r²SCAN's lattice, which were held at the offset of that bicrystal's grains, and r²SCAN relaxed the 18 Å between them again, in a slab with about 7 Å or more of each. At 1.21 guests per nm², a learned potential proposed the guest's sites, r²SCAN relaxed 6 of them, and the lowest sound one was taken. Every cell was relaxed as a bicrystal with guests at one of its two boundaries, whose grains could part and slide, and then between perfect crystals as the clean one was. The guests are an ordered array, and not a random one. The dilute guest had no moment over 0.1 μB, so no cell has spin.", "tests": "On 15 ordered grain boundaries in 11 conductors, 25 Å of each crystal in the slab changed the resistance by at most 0.5%. Relaxing a region about 10 Å thicker around each of those boundaries changed its resistance by at most 2%. As a second code, SIESTA with TBtrans repeated 200 of our smaller ordered boundaries in PBEsol, on the same structures and by the same formula. Of those, 95 had a guest, and 183 were drawn at random. It gave no result on 2 more. Our DFT code's whole resistance differed from SIESTA's by a median 1.3%, and by at most 20%. In seven null tests, in which the guest was the host's own atom in a shaken supercell, the resistance came within 1.5% of the clean boundary's, and our margin for a real change is twice that. Without the refined run, what the guests add in the main method moved by a median 0.2% of the clean boundary's resistance, and by at most 3%, in 51 cells of 19 cases. A null test at copper's coherent twin was then 3.6% off, so without that run the margin is 7% at a boundary that reflects under a tenth.", "lab_check": "We found no usable measurement of what a known amount of an impurity adds to a boundary's resistance. On elemental metals' clean boundaries this method missed its lab check, as in earlier studies, since real polycrystals resisted up to several times as much.", "doubts": ["Some of these results are doubtful; see the notes after them."], "the_dilute_site": {"about": "In r²SCAN, PBEsol and RPBE, on r²SCAN's structures, scaled to each method's lattice, at a fixed length and at 0 K. A negative energy favours the boundary over the guest's lowest such site in the bulk. In 20 tests, twice the area moved such an energy by about 0.04 eV on average (3 to 6% of the mean size), and by 0.2 eV at most. The lab check above isn't of these energies.", "sort": "an added atom", "distance_from_the_boundary's_plane_A": 1.27, "segregation_energy_eV": {"r²SCAN": -0.2, "PBEsol": -0.15, "RPBE": -0.23}}, "by_coverage": [{"guests_per_nm2": 1.21, "guests'_spacing_along_their_rows_and_between_those_A": [9.8, 8.5], "doubts": ["Some of these results are doubtful; see the notes after them."], "results": {"r²SCAN": {"specific_resistance_fOhm_m2": 0.718, "conductance_per_fOhm_m2": 0.5806, "perfect_crystal's_ballistic_conductance_per_fOhm_m2": 0.995, "percent_of_channels_reflected": 41.7, "program's_estimate_of_the_k_sum's_error_in_the_conductance_percent": 0.9}, "PBEsol": {"specific_resistance_fOhm_m2": 0.637, "conductance_per_fOhm_m2": 0.6211, "perfect_crystal's_ballistic_conductance_per_fOhm_m2": 1.03, "percent_of_channels_reflected": 39.6, "program's_estimate_of_the_k_sum's_error_in_the_conductance_percent": 0.8}, "LAK": {"specific_resistance_fOhm_m2": 0.75, "conductance_per_fOhm_m2": 0.563, "perfect_crystal's_ballistic_conductance_per_fOhm_m2": 0.975, "percent_of_channels_reflected": 42.2, "program's_estimate_of_the_k_sum's_error_in_the_conductance_percent": 0.9}}, "clean_boundary's_specific_resistance_fOhm_m2": {"r²SCAN": 0.588, "PBEsol": 0.516, "LAK": 0.612}, "added_resistance_fOhm_m2": {"r²SCAN": 0.13, "PBEsol": 0.122, "LAK": 0.138}, "added_as_percent_of_the_clean": {"r²SCAN": 22, "PBEsol": 24, "LAK": 22}, "agreement": "All 3 methods with a value have it raise the resistance, by 22% to 24%.", "in_r²SCAN": {"guest's_neighbours_within_1.25_times_its_shortest_bonds_A": {"Al": [1.77, 1.8, 1.83]}, "widening_over_the_clean_boundary_A": 0.06, "grains'_slide_from_the_start_A": 0.05, "largest_change_in_a_distance_under_3.5_A_from_the_start_A": 0.06, "guest's_Bader_charge_e": "left out, as the program doubted its basins"}, "notes_on_the_results": {"doubts": ["In r²SCAN and PBEsol and LAK this cell or the clean one lacks the second, refined self-consistent run, so their difference is less sure."]}}], "the_boundary": {"about": "In r²SCAN, for the clean boundary in the periodic bicrystal. A bond joins unlike atoms within 3.2 Å. An atom is disturbed if its neighbours lie, as a root mean square, over a tenth of the shortest bond from their places in either grain. So small an energy is sensitive to the k-points. ", "lattice_constants_A": [6.001, 6.001, 4.8], "energy_J_m2": 0.232, "excess_volume_A3_per_A2": 0.06, "repeat's_area_A2": 82.8, "the_boundary's_plane_is": "no mirror or glide plane", "disturbed_atoms_per_nm2": 41.1, "net_bonds_missing_per_nm2": -7.3, "shortest_distances_A": {"bicrystal": {"Al–Al": 2.61, "Al–Cu": 2.39, "Cu–Cu": 2.39}, "bulk": {"Al–Al": 2.7, "Al–Cu": 2.56, "Cu–Cu": 2.4}}}, "structure_at_1.21_guests_per_nm2": {"guest's_place_among_the_atoms_between_counted_from_0": 44, "repeat_in_the_plane_A": [[8.4873, 4.8752, 0.0], [0.0, 9.7504, 0.0]], "lower_crystal": {"fills_the_heights_below_A": 3.462, "vectors_A": [[0.0, 4.8752, 0.0], [-8.4873, 0.0, 0.0], [4.2436, -1.1814, 2.089]], "atoms_A": [["Cu", 3.227, 4.83, 5.883], ["Cu", 3.227, 3.649, 7.972], ["Al", 1.105, 8.444, 6.548], ["Al", 5.348, 4.91, 7.307], ["Al", 3.997, 7.268, 5.883], ["Al", 2.456, 6.086, 7.972]]}, "atoms_between_A": [["Cu", 3.226, 10.887, 3.789], ["Al", 2.464, 3.575, 3.79], ["Cu", 3.23, 6.012, 3.796], ["Al", 2.463, 8.449, 3.791], ["Cu", 7.467, 10.894, 3.778], ["Al", 8.245, 13.332, 3.773], ["Cu", 7.478, 6.02, 3.773], ["Al", 8.241, 8.458, 3.774], ["Al", 5.351, 4.76, 4.44], ["Al", 5.341, 9.632, 4.449], ["Al", 1.108, 6.109, 5.206], ["Al", 1.112, 1.229, 5.215], ["Cu", 7.463, 9.731, 5.85], ["Al", 6.696, 12.172, 5.862], ["Cu", 7.469, 4.847, 5.845], ["Al", 6.696, 7.283, 5.852], ["Cu", 3.228, 4.835, 5.891], ["Al", 3.988, 7.274, 5.9], ["Cu", 3.231, 9.706, 5.887], ["Al", 3.989, 2.391, 5.888], ["Al", 1.109, 8.462, 6.517], ["Al", 1.106, 3.589, 6.513], ["Al", 5.351, 4.928, 7.262], ["Al", 5.333, 9.791, 7.295], ["Al", 8.271, 6.161, 7.891], ["Al", 8.285, 11.026, 7.9], ["Cu", 7.474, 8.54, 7.914], ["Cu", 7.501, 13.42, 7.945], ["Al", 2.452, 10.982, 7.962], ["Cu", 3.233, 3.652, 7.987], ["Al", 2.451, 6.08, 7.998], ["Cu", 3.197, 8.505, 8.008], ["Al", 5.348, 12.143, 8.605], ["Al", 5.329, 7.263, 8.607], ["Al", 1.081, 3.742, 9.332], ["Al", 1.096, 8.595, 9.362], ["Al", 6.634, 4.99, 9.778], ["Al", 6.766, 9.891, 9.826], ["Al", 3.992, 9.709, 10.003], ["Cu", 3.229, 2.392, 10.105], ["Cu", 7.402, 7.405, 10.109], ["Al", 3.863, 4.815, 10.118], ["Cu", 3.205, 7.261, 10.154], ["Cu", 7.387, 12.275, 10.156], ["O", 0.949, 9.682, 10.826], ["Al", 1.006, 6.16, 10.857], ["Al", 1.158, 1.655, 11.16], ["Al", 5.297, 11.603, 11.391], ["Al", 5.385, 6.672, 11.405], ["Al", 8.349, 8.779, 11.92], ["Cu", 5.848, 9.135, 11.944], ["Al", 0.001, 8.663, 11.972], ["Cu", 6.1, 4.233, 12.043], ["Cu", 3.105, 5.958, 12.333], ["Al", 3.251, 8.394, 12.353], ["Al", 3.164, 3.285, 12.39], ["Al", 7.404, 11.047, 13.183], ["Al", 7.371, 6.125, 13.354], ["Cu", 1.031, 2.473, 13.599], ["Cu", 1.132, 7.368, 13.658], ["Cu", 5.252, 12.317, 13.747], ["Cu", 5.237, 7.429, 13.743], ["Al", 1.603, 4.928, 13.908], ["Al", 4.566, 9.963, 13.981], ["Al", 1.813, 9.889, 13.999], ["Al", 4.592, 4.996, 14.016], ["Al", 7.363, 8.656, 14.569], ["Al", 7.399, 13.446, 14.586], ["Al", 3.139, 2.464, 15.181], ["Al", 3.16, 7.291, 15.216], ["Cu", 1.02, 3.646, 15.907], ["Cu", 1.041, 8.533, 15.919], ["Al", 0.266, 6.145, 15.926], ["Al", 0.244, 1.256, 15.944], ["Cu", 5.257, 8.578, 15.943], ["Al", 6.08, 11.046, 15.959], ["Al", 6.044, 6.181, 15.971], ["Cu", 5.268, 3.677, 15.974], ["Al", 3.137, 4.979, 16.594], ["Al", 3.142, 9.866, 16.602], ["Al", 7.389, 8.479, 17.378], ["Al", 7.4, 13.347, 17.4], ["Cu", 1.024, 4.862, 18.01], ["Al", 1.786, 2.423, 18.009], ["Cu", 1.025, 9.735, 18.023], ["Al", 1.791, 7.298, 18.022], ["Cu", 5.265, 4.879, 18.032], ["Al", 4.489, 7.319, 18.028], ["Al", 4.486, 12.185, 18.03], ["Cu", 5.27, 9.754, 18.028], ["Al", 7.392, 6.133, 18.694], ["Al", 7.393, 10.999, 18.695], ["Al", 3.143, 9.665, 19.451], ["Al", 3.139, 4.785, 19.439], ["Cu", 5.264, 10.921, 20.112], ["Al", 6.044, 8.481, 20.122], ["Cu", 5.264, 6.047, 20.111], ["Al", 6.035, 3.607, 20.122], ["Cu", 1.022, 1.167, 20.111], ["Al", 0.25, 8.476, 20.118], ["Cu", 1.022, 6.037, 20.11], ["Al", 0.253, 3.6, 20.11], ["Al", 3.141, 7.288, 20.798], ["Al", 3.142, 2.42, 20.798]], "upper_crystal": {"fills_the_heights_above_A": 21.154, "vectors_A": [[0.0, -4.8752, 0.0], [8.4873, 0.0, 0.0], [-4.2436, 1.1814, 2.089]], "atoms_A": [["Cu", 5.265, 9.729, 18.02], ["Cu", 5.265, 10.911, 20.109], ["Al", 7.387, 6.115, 18.686], ["Al", 3.143, 9.649, 19.444], ["Al", 4.495, 7.292, 18.02], ["Al", 6.035, 8.473, 20.109]]}}, "notes_on_the_results": {"doubts": ["Its disturbed atoms lie in separate layers, or spread over more than 9 Å, so it may include a fault beside the named boundary, and its values are those of the whole.", "Few or none of the search's random starts led straight to this form, so a lower one may well exist."]}, "run_times": ["r²SCAN relaxation between two leads, in our DFT code (179 atoms): 13 s on one H200.", "r²SCAN relaxation of a bicrystal and its third vector, in our DFT code, 2 runs (138 to 139 atoms): 76 to 87 s each on 32 vCPUs (AMD EPYC, Intel Xeon).", "r²SCAN relaxation between two leads, in our DFT code (180 atoms): 251 s on 32 vCPUs (AMD EPYC 9755).", "r²SCAN transmission in our DFT code, 2 runs (275 to 276 atoms): 5,120 to 7,194 s each on 32 vCPUs (AMD EPYC).", "PBEsol transmission in our DFT code (276 atoms): 5,847 s on 32 vCPUs (AMD EPYC 9755).", "LAK transmission in our DFT code (276 atoms): 18,180 s on 32 vCPUs (AMD EPYC).", "PBEsol transmission in our DFT code (275 atoms): 363 s on one H100.", "LAK transmission in our DFT code (275 atoms): 427 s on one H100."]}